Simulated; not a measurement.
{"property": "XPS core-level shifts at a defect", "host": "bulk 2H-WSe₂", "formula": "WSe2", "space_group": "P6_3/mmc", "defect": "N on a site of Se", "symbol": "N_Se(-1)", "charge": -1, "series": ["Core-level shifts of the host's atoms around a guest on a site of Se in bulk 2H-WSe₂"], "method": "Every value is calculated by DFT, and not measured, in the plane-wave PAW program VASP 6.6.1. The cell has 120 sites, on the measured lattice (Schutte et al., Journal of Solid State Chemistry, 1987, doi:10.1016/0022-4596(87)90057-0), with one mean-value k-point, a cutoff of 410 eV and the PAW files N, Se_GW and W_sv. The start is the lowest state of this charge in an earlier search of many sites, shapes and spins, in r²SCAN and HSE06. Its relaxation is in the meta-GGA r²SCAN, as a closed shell. That state's bonds, charges and core levels are used to choose at most three atoms, within 5.5 Å of the defect. On that structure, r²SCAN, the screened hybrid HSE06 and the GGA PBEsol give each one's binding energy as the difference of two total energies (ΔSCF), without and with a whole core hole. Its electron leaves the cell, the valence electrons relax, and the atoms and the other core electrons are held. The hole has no spin, and there is no spin–orbit coupling. Such an energy holds a constant of the PAW file, so only its shift is given, from a reference in the same supercell. Our own code aligns each cell with the perfect one by its far atoms' core levels, and takes out the potential of a charged defect's images, as Kumagai and Oba's point charges (Phys. Rev. B 89, 195205) in the crystal's calculated static permittivity. Bader charges are from critic2, with the smooth valence density summed in the whole density's basins, so they can differ from all-electron ones. The warm-ups start from neutral atoms' density, which in a charged cell draws a harmless warning from VASP's mixer (BRMIX).", "definitions": "A positive shift is to a higher binding energy. It's that between two peaks of one sample, with one Fermi level, in the limit of few defects. A defect that moves the Fermi level also moves all the peaks together, which isn't counted. A charged defect's own potential is counted, with no screening by free carriers or by a nearby defect of the other sign. The initial-state part is from the Kohn–Sham core level in the ground state, and the screening part is the rest, which is negative where the electrons screen the hole better than at the reference. The final state is the one that an SCF with a closed shell reached, and there are no satellites, widths or intensities. Few atoms lie beside a dilute defect, so a shift doesn't show that its peak could be seen. A small v is a vacancy.", "lab_check": "This method missed its lab check, whose mark was a mean miss of 25%. On 36 shifts of a host's atom with one or two known bonds changed, r²SCAN's mean miss was 0.63 eV, or 56% of the measured shifts' mean size (59% in HSE06 and 52% in PBEsol). Of the 34 that were measured at 0.3 eV or more, it gave 33 the right sign and 1 almost no shift, but it gave the smaller shift of Si–H in silicon the wrong sign. All are lines of O, C, Si, Ge or As, so no metal's line was checked, and none was measured at a lone defect in a bulk crystal. They are of the same bond at a surface, at an interface or in a film, where its strain, screening and charge differ. Our shift was too large in 13 of the 14 where our defect was charged (mostly O–H), and too small in 15 of the 22 where it was neutral. On 6 shifts between two forms of a guest, mostly in heavily doped or implanted samples, r²SCAN's mean miss was 2.55 eV (89%), with every sign right. Most of that miss is from two shifts in SiO₂ between forms of opposite charge, which it made about 2.5 times too large.", "known_error": "In our tests in r²SCAN, a cell about twice as large moved 35 shifts at 16 charged defects by a mean 0.02 eV (1.5% of their mean size) and at most 0.08, and 12 shifts at 6 neutral ones by a mean 0.04 eV (6%) and at most 0.15, at a deep defect in silicon. A cutoff of 600 eV with harder PAW files for the light elements moved 20 shifts by a mean 0.01 eV (0.7%). Like atoms' core levels in the perfect cells differ by up to 0.04 eV, and mostly by under 0.01, so a shift of under 0.1 eV means little. Searching 61 defects again, with three times the random moves, found a lower state at 7 of their 183 stable charges (4%).", "notes": ["N's own line isn't given, as this defect is the reference for N's other forms in this crystal."], "lines": [{"line": "W 4f", "atom": "W4", "which": "the W whose bonds the defect changes most, or one of several such, which is on or near a site of its own, 2.0 Å from the nearest part of the defect", "neighbours_in_r²SCAN": "1 N at 2.02 Å and 5 Se at 2.54 to 2.55 Å", "Bader_charge_in_r²SCAN_e": 1.32, "against": "the line of W in the perfect crystal", "shift_eV": {"r²SCAN": -0.28, "HSE06": -0.27, "PBEsol": -0.28}, "agreement_between_methods": "The three methods agree on the sign. They span 0.01 eV, or 4% of their mean size.", "parts_in_r²SCAN_eV": {"initial_state": -0.32, "screening": 0.04}, "alignment_and_images_included_in_r²SCAN_eV": -0.3, "reference_sites_in_r²SCAN": [{"neighbours": "6 Se at 2.52 to 2.53 Å", "Bader_charge_e": 1.1}]}, {"line": "Se 3d", "atom": "Se5", "which": "of the Se at and around the defect, the one with the largest initial-state shift, which is on or near a site of its own, 2.9 Å from the nearest part of the defect", "neighbours_in_r²SCAN": "3 W at 2.54 Å and 1 N at 2.85 Å", "Bader_charge_in_r²SCAN_e": -0.54, "against": "the line of Se in the perfect crystal", "shift_eV": {"r²SCAN": -0.55, "HSE06": -0.55, "PBEsol": -0.52}, "agreement_between_methods": "The three methods agree on the sign. They span 0.03 eV, or 6% of their mean size.", "parts_in_r²SCAN_eV": {"initial_state": -0.49, "screening": -0.06}, "alignment_and_images_included_in_r²SCAN_eV": -0.3, "reference_sites_in_r²SCAN": [{"neighbours": "3 W at 2.52 to 2.53 Å", "Bader_charge_e": -0.55}]}], "structure_in_r²SCAN": {"shape": "One N lies 0.70 Å from a 3-fold site of Se, with 3 W at 2.02 Å.", "largest_force_eV_per_Å": 0.02, "triplet_above_the_closed_shell_at_this_structure_and_k_point_eV": 1.12, "nearest_and_most_shifted_atoms": {"columns": "atom, x, y and z (Å from the defect's middle), Bader charge (e), and initial-state shift (eV; Se 3d and W 4f) from its own site in the perfect crystal, or for one of the defect's own atoms from its reference", "rows": ["N1 0.000 0.000 0.000 -1.25 –", "W2 -0.002 1.751 1.007 +1.31 -0.32", "W3 -1.515 -0.874 1.010 +1.31 -0.32", "W4 1.516 -0.876 1.009 +1.32 -0.32", "Se5 0.002 0.003 2.854 -0.54 -0.49", "Se6 -1.610 -2.767 -0.688 -0.57 -0.43", "Se7 3.202 -0.010 -0.690 -0.57 -0.42", "Se8 -3.202 -0.010 -0.687 -0.57 -0.43", "Se9 1.591 2.780 -0.690 -0.57 -0.42", "Se10 1.615 -2.772 -0.689 -0.57 -0.43", "Se11 -1.595 2.785 -0.689 -0.57 -0.43", "W12 3.270 1.888 0.968 +1.10 -0.33", "W13 0.002 -3.777 0.970 +1.10 -0.33", "W14 -3.270 1.891 0.970 +1.10 -0.33", "Se15 1.621 2.838 2.629 -0.57 -0.38", "Se16 -1.643 -2.822 2.633 -0.57 -0.38", "Se17 -3.267 -0.011 2.632 -0.57 -0.38"]}, "primitive_cell_Å": ["3.2820 0.0000 0.0000", "-1.6410 2.8423 0.0000", "0.0000 0.0000 12.9600"], "supercell_matrix": [[0, -4, 0], [1, 0, 1], [-5, -3, 0]], "nearest_image_Å": 13.1}, "run_times": ["r²SCAN relaxation in VASP, with core levels and a triplet's single point (120 atoms): 810 s on 16 vCPUs (AMD EPYC).", "r²SCAN relaxation of the perfect cell in VASP, with core levels (120 atoms): 370 s on 16 vCPUs (AMD EPYC).", "r²SCAN single point in VASP, and its Bader charges in critic2, 2 runs (120 atoms): 210 to 243 s each on 16 vCPUs (AMD EPYC).", "r²SCAN single points without a core hole and with each, in VASP, from a semilocal warm-up, 3 runs (120 atoms): 306 to 1,329 s each on 16 vCPUs (AMD EPYC).", "HSE06 single point without a core hole, in VASP, from a semilocal warm-up, 2 runs (120 atoms): 1,590 to 1,777 s each on 16 vCPUs (AMD EPYC).", "HSE06 single point with a core hole, in VASP, from a semilocal warm-up, 4 runs (120 atoms): 1,050 to 1,933 s each on 16 vCPUs (AMD EPYC, Intel Xeon).", "PBEsol single points without a core hole and with each, in VASP, from a semilocal warm-up, 3 runs (120 atoms): 198 to 353 s each on 16 vCPUs (AMD EPYC).", "PBEsol single point without a core hole, in VASP, from a semilocal warm-up (120 atoms): 175 s on 16 vCPUs (AMD EPYC)."]}